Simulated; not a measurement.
{"formula": "YPt4Ga6", "space_group": "P-6m2", "property": "Bader charges", "method": {"name": "r²SCAN, with Bader's analysis of the density", "program": "our DFT code", "known_error": "In our tests on over 100 crystals, our DFT code's and VASP's mean charges of an element differed by 0.01 e in the median, and by about 0.3 e at most, in perchlorates, where our DFT code's match a calculation with all the electrons."}, "notes": ["Sites are numbered by element in the order of the structure's list, and are given only where an element's atoms differ by 0.05 e or more.", "A Bader charge is not an oxidation state: in a salt it's usually smaller, and in an alloy it also counts how the atoms share the space.", "Our own script averages the atoms' charges, and gives any maximum of the density on a bond between two like atoms of a non-metal or metalloid to those atoms.", "Electrons between the atoms, as in an electride, count as an atom's unless the density has a maximum there.", "The values leave out spin–orbit coupling."], "structure": {"cell": {"a": 7.423, "c": 3.89}, "sites": [["Y", "1a", 0, 0, 0], ["Pt", "1c", "1/3", "2/3", 0], ["Pt", "3k", 0.8005, 0.1995, 0.5], ["Ga", "3j", 0.5309, 0.4691, 0], ["Ga", "3k", 0.1943, 0.8057, 0.5]], "relaxed_in": "r²SCAN", "starting_structure": "a calculated one from the Alexandria database"}, "values": {"mean_charges_e": {"Y": 1.84, "Pt": -1.35, "Ga": 0.6}, "charges_of_unlike_sites_e": {"Pt1": -1.52, "Pt2": -1.3, "Ga1": 0.69, "Ga2": 0.5}, "mean_basin_volumes_Å3": {"Y": 15.8, "Pt": 22.6, "Ga": 13.2}}, "ground_state": {"method": "r²SCAN", "program": "our DFT code", "energy_above_hull_meV_per_atom": 14, "magnetic_order": "none"}, "run_times": {"this_property": ["Our DFT code, r²SCAN single point with Bader charges (11 atoms, 637 k-points): 40 s on 4 vCPUs (AMD EPYC)."]}}